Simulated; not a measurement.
{"material": "amorphous Sc₀.₇Si₀.₃O₁.₄₁N₀.₁₆ on GaN", "family": "amorphous insulators on GaN and silicon carbide", "design": {"channel": "GaN", "host": "Sc", "guest": "Si", "share": 0.3, "nitrogen": 0.1}, "what": "one cell of amorphous Sc₀.₇Si₀.₃O₁.₄₁N₀.₁₆", "formula": "Sc31N7O62Si13", "method": "Quenched from the melt with the learned potential PET-MAD, which also gave the vibrations, and relaxed with its cell in r²SCAN (our DFT code). The gap with vibrations is from one snapshot, so its difference from the gap at rest is noisy. A gap is at Γ. It passes over one filled level for every 20 anions, and up to as many empty ones that are spread over fewer than ten atoms. The number of empty levels that are passed over is 1 in r²SCAN, 0 in HSE06, and in dielectric-dependent PBE0 0 at rest and 0 in the snapshot. So those four gaps may not all end on the same level. With no empty level passed over in each, and the same filled ones, the gaps would be 4.03, 5.07, 6.00 and 5.72 eV. Our DFT code is version 0.2.0, and VASP is version 6.6.1, in our patched build r10. PET-MAD gives forces in two ways, as the gradient of its energy and by a quicker direct prediction, which needn't agree with it. This cell was quenched with the gradient, and the glasses in the method's own check against measurements with the direct forces. The optical permittivity is from r²SCAN in VASP.", "check_against_measurements": {"summary": "Barriers for holes were compared with 18 photoemission values from three groups, mostly of simple oxides on GaN. A change of insulator within one group's values was 0.63 eV off, against 1.03 eV for predicting no change, but among the metal oxides alone it was hardly better than predicting no change. Barriers for electrons failed the same check (1.6 eV off, no better than no change), and oxynitrides, the interface's own dipole and the other properties are unchecked.", "properties": {"barrier for holes": {"bar": "missed, with an error in a change of 0.63 eV, where 0.5 was allowed and predicting no change gives 1.03", "least_change_taken_as_resolved": "0.65 eV"}}, "failed": {"barrier for electrons": "an error in a change of 1.63 eV, against a bar of 0.50 and 1.60 for predicting no change"}}, "known_limit": "Against 12 measured cases on GaN and SiC, ten of this method's conduction edges were within about 0.8 eV, as often high as low. MgO's was about 3 eV too low, and that of an oxide of Al and Ti 1.5 eV too high. So a change in the barrier for electrons between insulators was no better than predicting none.", "caveats": ["By our own rule, a cell is partly crystallised if its cations' strongest Bragg peak is over half a perfect crystal's. Glassy ones have 0.15 to 0.4 of it, and some lie between.", "The hybrid's gaps of these glasses can miss those of real films by about 2 eV either way. Silica's is 9.9 eV against a measured 8.9 (Afanas'ev and Stesmans, 2000), and MgO's barriers on GaN are 2.3 eV for holes and 0.1 for electrons, against a measured 1.2 and 2.8 (Supardan and colleagues, 2019)."], "quench_ps": 14.1, "partly_crystallised": false, "density_g_cm3": 3.26, "optical_permittivity_zz": 3.679, "gap_ev": {"r2scan": 4.107, "hse06": 5.075, "dielectric_dependent_pbe0": 6.005, "dielectric_dependent_pbe0_with_vibrations": 5.717}, "cations": {"Sc": {"anions_around": 5.516, "median_bond_angstrom": 2.104}, "Si": {"anions_around": 4.0, "median_bond_angstrom": 1.645}}, "largest_force_left_ev_angstrom": 0.036, "structure_from_learned_potential": {"lattice_angstrom": [[11.31, 0.0, 0.0], [0.0, 11.31, 0.0], [0.0, 0.0, 11.31]], "sites_fractional": [["Sc", 0.4507, 0.1341, 0.6911], ["O", 0.3285, 0.9005, 0.9466], ["O", 0.2657, 0.5595, 0.3009], ["O", 0.3273, 0.2609, 0.7186], ["O", 0.1317, 0.8028, 0.3767], ["Sc", 0.1438, 0.9551, 0.6378], ["Sc", 0.9642, 0.745, 0.6352], ["O", 0.9411, 0.0964, 0.3633], ["O", 0.8331, 0.4026, 0.845], ["O", 0.4182, 0.7897, 0.3603], ["O", 0.178, 0.3111, 0.3968], ["Sc", 0.1952, 0.6488, 0.4422], ["Si", 0.3116, 0.0249, 0.8725], ["O", 0.5868, 0.804, 0.9152], ["O", 0.6984, 0.9474, 0.681], ["O", 0.5321, 0.5301, 0.9613], ["Si", 0.328, 0.621, 0.1867], ["Si", 0.2601, 0.1168, 0.102], ["O", 0.8576, 0.1912, 0.6583], ["Sc", 0.708, 0.2573, 0.5422], ["O", 0.9681, 0.9226, 0.5778], ["O", 0.8826, 0.8318, 0.7924], ["Sc", 0.8911, 0.5242, 0.23], ["Sc", 0.0738, 0.1784, 0.9098], ["O", 0.0094, 0.1002, 0.0574], ["Si", 0.0568, 0.9734, 0.1088], ["O", 0.2527, 0.7353, 0.1462], ["O", 0.4209, 0.3289, 0.9793], ["O", 0.2409, 0.2428, 0.1618], ["O", 0.333, 0.5071, 0.0966], ["O", 0.0659, 0.6426, 0.9373], ["Sc", 0.2127, 0.6293, 0.7184], ["Sc", 0.8192, 0.5303, 0.7207], ["O", 0.7911, 0.6841, 0.6192], ["N", 0.1927, 0.9984, 0.1705], ["N", 0.7826, 0.2833, 0.3764], ["Sc", 0.47, 0.7549, 0.5476], ["Sc", 0.925, 0.7467, 0.9543], ["O", 0.9578, 0.3907, 0.5397], ["Si", 0.373, 0.0377, 0.481], ["O", 0.4664, 0.6641, 0.1822], ["N", 0.4773, 0.978, 0.5707], ["O", 0.633, 0.8355, 0.4909], ["Sc", 0.7227, 0.471, 0.9709], ["Sc", 0.2351, 0.2933, 0.5586], ["O", 0.0313, 0.0771, 0.7511], ["O", 0.8037, 0.1398, 0.1267], ["Sc", 0.4839, 0.6728, 0.858], ["Sc", 0.9841, 0.9232, 0.3895], ["Sc", 0.5564, 0.2202, 0.0692], ["Si", 0.4871, 0.0519, 0.2304], ["O", 0.8798, 0.6726, 0.1184], ["Sc", 0.9873, 0.2707, 0.4031], ["N", 0.5898, 0.1511, 0.2436], ["O", 0.6114, 0.2088, 0.695], ["Sc", 0.1881, 0.3824, 0.2448], ["Sc", 0.2021, 0.7635, 0.9753], ["Sc", 0.7035, 0.7775, 0.7641], ["O", 0.2457, 0.9695, 0.4842], ["Sc", 0.8181, 0.812, 0.1989], ["O", 0.5448, 0.7218, 0.7053], ["O", 0.567, 0.6008, 0.5024], ["O", 0.0347, 0.3327, 0.9916], ["O", 0.6908, 0.0739, 0.4829], ["O", 0.7672, 0.6291, 0.8657], ["O", 0.8046, 0.9085, 0.0405], ["O", 0.9696, 0.9147, 0.2074], ["O", 0.0856, 0.1852, 0.5599], ["O", 0.4689, 0.4729, 0.681], ["N", 0.0024, 0.5631, 0.7099], ["O", 0.0595, 0.874, 0.9995], ["O", 0.6321, 0.0612, 0.0064], ["O", 0.6566, 0.3067, 0.9508], ["O", 0.5061, 0.9079, 0.1803], ["O", 0.6966, 0.4351, 0.6323], ["Sc", 0.0537, 0.4614, 0.8661], ["O", 0.2218, 0.4734, 0.8194], ["Si", 0.0362, 0.5027, 0.5758], ["Si", 0.0023, 0.2022, 0.6736], ["Si", 0.4584, 0.4453, 0.0537], ["O", 0.4095, 0.0917, 0.1101], ["O", 0.756, 0.5394, 0.3398], ["Si", 0.5666, 0.4746, 0.5751], ["Si", 0.627, 0.965, 0.5532], ["O", 0.5651, 0.3703, 0.4714], ["O", 0.0216, 0.6204, 0.4884], ["O", 0.8578, 0.8017, 0.3751], ["O", 0.3129, 0.6855, 0.8556], ["O", 0.1266, 0.7896, 0.6973], ["O", 0.0508, 0.2997, 0.7638], ["O", 0.6551, 0.7591, 0.2702], ["Sc", 0.93, 0.2794, 0.1207], ["Sc", 0.5081, 0.9384, 0.9829], ["O", 0.4523, 0.0637, 0.8601], ["O", 0.3665, 0.174, 0.5199], ["Si", 0.7761, 0.0482, 0.0176], ["N", 0.0068, 0.3817, 0.2489], ["Sc", 0.7286, 0.6905, 0.4413], ["O", 0.5444, 0.3977, 0.1582], ["Sc", 0.7625, 0.1219, 0.314], ["Sc", 0.7398, 0.2468, 0.8129], ["Si", 0.5167, 0.7787, 0.2551], ["Sc", 0.2593, 0.8867, 0.2989], ["N", 0.2342, 0.1208, 0.9537], ["O", 0.3931, 0.0274, 0.336], ["O", 0.2741, 0.0139, 0.736], ["O", 0.8073, 0.4209, 0.1166], ["Sc", 0.3738, 0.3911, 0.8113], ["O", 0.1813, 0.4846, 0.5698], ["O", 0.3064, 0.689, 0.571], ["Sc", 0.8677, 0.9951, 0.7246], ["Sc", 0.6546, 0.3915, 0.3132], ["O", 0.8228, 0.0961, 0.8859]]}, "structure_after_r2scan": {"lattice_angstrom": [[11.378, 0.196, 0.006], [0.196, 11.122, 0.193], [0.006, 0.193, 11.475]], "sites_fractional": [["Sc", 0.4487, 0.1315, 0.6838], ["O", 0.3263, 0.9024, 0.9432], ["O", 0.2614, 0.5566, 0.3089], ["O", 0.3365, 0.2717, 0.7093], ["O", 0.1357, 0.8053, 0.375], ["Sc", 0.1433, 0.9611, 0.6369], ["Sc", 0.9676, 0.7446, 0.6481], ["O", 0.9384, 0.1033, 0.3598], ["O", 0.8314, 0.3952, 0.8431], ["O", 0.421, 0.7854, 0.3624], ["O", 0.1669, 0.3151, 0.4008], ["Sc", 0.1965, 0.648, 0.4494], ["Si", 0.3089, 0.0313, 0.8699], ["O", 0.5868, 0.7963, 0.9111], ["O", 0.7005, 0.9485, 0.6721], ["O", 0.5283, 0.5245, 0.9778], ["Si", 0.3323, 0.6121, 0.1979], ["Si", 0.2621, 0.1229, 0.0993], ["O", 0.8564, 0.1946, 0.6544], ["Sc", 0.7004, 0.2543, 0.5397], ["O", 0.9693, 0.9241, 0.5799], ["O", 0.8797, 0.8266, 0.7995], ["Sc", 0.8829, 0.5253, 0.2191], ["Sc", 0.0691, 0.1784, 0.9063], ["O", 0.0059, 0.1036, 0.0568], ["Si", 0.0621, 0.9773, 0.1129], ["O", 0.2672, 0.7336, 0.147], ["O", 0.4231, 0.3209, 0.9897], ["O", 0.238, 0.2471, 0.1614], ["O", 0.3333, 0.4981, 0.1111], ["O", 0.0766, 0.6482, 0.9383], ["Sc", 0.2283, 0.6336, 0.7215], ["Sc", 0.8161, 0.522, 0.7153], ["O", 0.7961, 0.6877, 0.6193], ["N", 0.196, 0.0035, 0.1702], ["N", 0.7652, 0.2928, 0.3733], ["Sc", 0.47, 0.7624, 0.5452], ["Sc", 0.9437, 0.7685, 0.966], ["O", 0.9598, 0.3994, 0.5399], ["Si", 0.3695, 0.0387, 0.4756], ["O", 0.4731, 0.6396, 0.2072], ["N", 0.4783, 0.9805, 0.5636], ["O", 0.6343, 0.839, 0.4837], ["Sc", 0.7135, 0.4635, 0.9611], ["Sc", 0.2261, 0.2924, 0.562], ["O", 0.0258, 0.0742, 0.7545], ["O", 0.7908, 0.1527, 0.111], ["Sc", 0.5026, 0.6541, 0.8445], ["Sc", 0.985, 0.9239, 0.3904], ["Sc", 0.5711, 0.2081, 0.0773], ["Si", 0.4813, 0.0329, 0.2249], ["O", 0.8867, 0.683, 0.1188], ["Sc", 0.9839, 0.2764, 0.4034], ["N", 0.5988, 0.1074, 0.2376], ["O", 0.6069, 0.201, 0.6894], ["Sc", 0.1828, 0.3835, 0.2472], ["Sc", 0.2179, 0.7585, 0.9745], ["Sc", 0.7001, 0.7777, 0.7594], ["O", 0.2478, 0.9663, 0.4867], ["Sc", 0.8184, 0.8208, 0.2004], ["O", 0.5415, 0.7427, 0.699], ["O", 0.5752, 0.6038, 0.5112], ["O", 0.0335, 0.3334, 0.9863], ["O", 0.6922, 0.0773, 0.4788], ["O", 0.7141, 0.6057, 0.8363], ["O", 0.8188, 0.9132, 0.0392], ["O", 0.9747, 0.9173, 0.2092], ["O", 0.0823, 0.1771, 0.5621], ["O", 0.4822, 0.4886, 0.7045], ["N", 0.0007, 0.5617, 0.7158], ["O", 0.0738, 0.8792, 0.0057], ["O", 0.632, 0.0501, 0.9978], ["O", 0.65, 0.3007, 0.9425], ["O", 0.4836, 0.8901, 0.1721], ["O", 0.6975, 0.4229, 0.6362], ["Sc", 0.0619, 0.4676, 0.8679], ["O", 0.2284, 0.472, 0.8229], ["Si", 0.0378, 0.5071, 0.5832], ["Si", 0.9998, 0.2027, 0.6737], ["Si", 0.4576, 0.434, 0.0653], ["O", 0.4106, 0.094, 0.109], ["O", 0.7572, 0.5497, 0.3374], ["Si", 0.5672, 0.4775, 0.588], ["Si", 0.6277, 0.9667, 0.5467], ["O", 0.5538, 0.3768, 0.4854], ["O", 0.0247, 0.6329, 0.5009], ["O", 0.856, 0.8113, 0.3735], ["O", 0.3293, 0.6797, 0.8563], ["O", 0.1318, 0.7917, 0.7036], ["O", 0.0546, 0.2997, 0.7567], ["O", 0.6554, 0.764, 0.2668], ["Sc", 0.93, 0.2808, 0.114], ["Sc", 0.5064, 0.931, 0.9762], ["O", 0.4487, 0.0633, 0.8533], ["O", 0.3567, 0.1757, 0.5138], ["Si", 0.7752, 0.0519, 0.01], ["N", 0.0013, 0.3807, 0.2445], ["Sc", 0.7367, 0.6958, 0.4451], ["O", 0.5445, 0.3807, 0.1693], ["Sc", 0.7606, 0.1274, 0.3125], ["Sc", 0.7329, 0.2502, 0.8033], ["Si", 0.5163, 0.7673, 0.2574], ["Sc", 0.2632, 0.8849, 0.296], ["N", 0.2338, 0.1291, 0.9526], ["O", 0.3877, 0.0263, 0.3322], ["O", 0.2672, 0.0254, 0.7359], ["O", 0.8071, 0.4272, 0.1048], ["Sc", 0.3788, 0.3834, 0.8209], ["O", 0.182, 0.4838, 0.5748], ["O", 0.3115, 0.6867, 0.5716], ["Sc", 0.8652, 0.9957, 0.7216], ["Sc", 0.6417, 0.4172, 0.3262], ["O", 0.8202, 0.0969, 0.8788]]}, "run_times": ["r²SCAN and HSE06 on the channel's crystal in our DFT code (4 atoms): 11 s on 16 vCPUs (Intel Xeon).", "melt and quench of the insulator on the channel with PET-MAD, 10 runs (295 atoms): 1,313 to 1,963 s each on 16 vCPUs (AMD EPYC).", "r²SCAN relaxation of the stack in our DFT code, 10 runs (385 atoms): 329 to 1,426 s each on 16 vCPUs (AMD EPYC, Intel Xeon).", "melt, quench and vibrations of the glass with PET-MAD, on its energy's gradient, 6 runs (113 atoms): 3,252 to 3,648 s each on 4 vCPUs (AMD EPYC).", "r²SCAN relaxation of the glass in our DFT code, 6 runs (113 atoms): 219 to 878 s each on 16 vCPUs (AMD EPYC, Intel Xeon).", "levels of the glass in our DFT code, once with HSE06 and twice with dielectric-dependent PBE0, 6 runs (113 atoms): 248 to 478 s each on 16 vCPUs (AMD EPYC, Intel Xeon)."]}